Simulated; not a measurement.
{"title": "Ir dissolved in Ag", "series": ["Guests in Ag, on the host's site", "Ir in elemental metals, on the host's site"], "method": "Plane-wave PAW DFT in our DFT code, in a neutral periodic cell of the ideal crystal, of fixed size, at 0 K, with no zero-point energy or spin–orbit coupling. The learned potential PET-MAD-S 1.6 proposed starting structures, and gives none of the values. r²SCAN relaxed them with quicker settings: a 2×2×2 k-mesh, a smearing of 0.2 eV, coarser grids, larger cores for a host's late metals, and plane waves that fade out around 390 eV. r²SCAN's energies are single points at those structures, on a 6×6×6 mesh (interpolated from a coarser one) with that cutoff at 570 eV and a search for lower electronic and magnetic states, and are extrapolated from a smearing of 0.1 eV to none. PBEsol, RPBE and optB86b-vdW gave single points on the coarse mesh, with spin only where r²SCAN has moments and with those structures stretched to each one's own lattice, and take r²SCAN's correction for the mesh.", "definitions": "A solution energy is that of putting one guest atom in the crystal, and is positive where that costs energy. The guest comes from face-centred cubic Ir. A removed host atom joins the host. A relaxation volume is by how much the defect would swell a free crystal, from the cell's pressure. The strain energy is roughly what that swelling would take off the solution energy, and hasn't been taken off. A route's highest saddle includes the making of any vacancy, and so is its activation energy in equilibrium, along its easiest direction. Routes and sites that aren't listed aren't compared, and may be lower.", "known_errors": "These solution energies haven't been checked against measurements. In metals, solutes' activation energies by vacancies were on average 6% off the measured ones, and their differences 74%. That misses our mark for the differences. In tests, a final mesh 1.6 times as dense moved 9 solution energies by 0.03 eV on average (0.9% of their size, and 0.06 eV at most). Cells of twice the size moved 15 solution energies by 0.05 eV on average (1.4% of their size, and 0.19 eV at most). VASP in our DFT code's place moved 9 solution energies by 0.01 eV on average (0.3% of their size, and 0.03 eV at most).", "host": {"name": "Ag", "structure": "face-centred cubic", "space_group": "Fm-3m (225)", "r²SCAN lattice constants, Å": [4.105, 4.105, 4.105], "r²SCAN bulk modulus, GPa": 104, "supercell": "108 sites, at least 12.31 Å from their images"}, "sites": {"on the Ag site": {"solution energy, eV": {"r²SCAN": 1.31, "PBEsol": 1.26, "RPBE": 1.34, "optB86b-vdW": 1.25}, "agreement": "r²SCAN, PBEsol, RPBE and optB86b-vdW put it from 1.25 to 1.34 eV, a spread of 7% of r²SCAN's value.", "in r²SCAN": {"guest's nearest atoms' distances, Å": {"Ag": [2.86, 2.86, 2.87, 2.87, 2.87, 2.87, 2.87, 2.87, 2.87, 2.87, 2.87, 2.87]}, "guest's Bader charge, e": -0.45, "guest's Bader volume, Å³": 19.8, "guest's moment, μB": 0.0, "relaxation volume, Å³": -4.7, "those distances in the perfect crystal, Å": {"Ag": [2.9, 2.9, 2.9, 2.9, 2.9, 2.9, 2.9, 2.9, 2.9, 2.9, 2.9, 2.9]}, "guest's distance from the site, Å": 0.0, "largest move of a host atom, Å": 0.04, "strain energy of the fixed cell, eV": 0.0, "atoms around the guest (x y z from it, Å)": "Ag -2.02 -2.03 0.00; Ag -2.02 0.00 -2.03; Ag -2.02 2.03 0.00; Ag 0.00 -2.03 -2.03; Ag -2.02 0.00 2.03; Ag 0.00 2.03 -2.03; Ag 0.00 -2.03 2.03; Ag 2.03 0.00 -2.03; Ag 2.03 -2.03 0.00; Ag 0.00 2.03 2.03; Ag 2.03 0.00 2.03; Ag 2.03 2.03 0.00"}}}, "compared": {"each route's highest saddle over the guest on its lowest site, eV": {"by vacancies": {"r²SCAN": 2.29, "PBEsol": 2.5, "RPBE": 2.02, "optB86b-vdW": 2.38}}}, "run_times": ["r²SCAN relaxation of the perfect supercell, in our DFT code (108 atoms): 87 s on 16 vCPUs (AMD EPYC).", "r²SCAN single points at the full cutoff, on the fine mesh with a search for lower electronic states, and on the coarse mesh, in our DFT code, 2 runs (108 atoms): 49 to 54 s each on one H100.", "single points in PBEsol, RPBE, optB86b-vdW, in our DFT code, 2 runs (108 atoms): 11 to 12 s each on one H100.", "relaxations of a reference crystal or molecule in each functional, in our DFT code, 4 runs (1 atoms): 8 to 28 s each on 8 vCPUs (AMD EPYC, Intel Xeon).", "a search for single sites' forms with the learned potential PET-MAD-S 1.6, which only proposes structures (108 atoms): 66 s on 4 vCPUs (AMD EPYC).", "r²SCAN relaxations of one site, in our DFT code (108 atoms): 675 s on 8 vCPUs (Intel Xeon Platinum 8259CL)."]}